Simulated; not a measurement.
{"material": "amorphous Si₃N₄", "defect": "F in place of N", "method": "These results are calculated by density functional theory, in the hybrid HSE06 unless a key names another functional. The film is modelled by 6 periodic cells, with no surface, which were chosen from 32 for a low energy, a wide gap and few dangling bonds. First learned NEP potentials quenched them from the melt at about 20 K/ps and a chosen density, with springs against gas molecules, and the learned PET-MAD-S 1.6 annealed those. r²SCAN then aged each by keeping whichever of over 100 local disturbances lowered it, and r²SCAN+rVV10 relaxed it to zero stress. Plain r²SCAN then relaxed its atoms once more. Each site is a random N atom of a cell. The film only relaxes about the defect, and isn't melted or annealed with it, so an impurity that was there during growth may be bonded otherwise. Our plane-wave PAW DFT code relaxed each charge at fixed volume and spin, first in r²SCAN (500 eV) from distorted starts and from the neighbouring charges' structures, and then in HSE06 (450 eV) from the best of those, at Γ. Spin–orbit coupling and zero-point motion are left out. Charged cells have Kumagai and Oba's correction, and vertical levels that of Gake et al., both in our own code, with the film's dielectric constants from perturbation theory in r²SCAN, at Γ in one to three of its cells.", "known_error": "In our tests, mostly on vacancies, H and main-group guests in oxides and nitrides, a site's thermodynamic level in HSE06 moved by 0.05 eV in VASP at the same structures (root mean square), by 0.2 in a cell four times as large, and by 0.2 with 60% more starts, which moved a mean of six sites by 0.1. Most hardly moved, and a few by 1 eV or more. Those starts moved HSE06's vertical levels by 0.4 eV, and formation energies in both HSE06 and r²SCAN by 0.2, apart from two sites in Si₃N₄. Where we compared them, HSE06's gaps of such cells lay from about 1.5 eV under measured ones (SiO₂ and AlN) to about 1 over (Nb₂O₅), so whether a level near an edge is in a real film's gap isn't settled.", "check_against_measurements": "We found no measured level of an identified defect in an amorphous nitride. In HSE06, eleven vertical levels in amorphous oxides were 0.9 eV from measured absorption, photoemission and detrapping energies (root mean square), which misses our bar of 0.6, though an absorption also has the attraction that these leave out. The error in a change was 1.2 eV, against 2.1 for predicting none. HSE06's thermodynamic levels in two silicate glasses failed against redox potentials in melts: under 80% of pairs were in order, and changes were worse than predicting none. A melt compensates each charge and these cells don't, and the errors follow the defect's charge, by about 1 eV for each unit.", "warnings": ["Some of these results are doubtful; see the notes after them."], "definitions": "A level is the Fermi level at which two relaxed charges are equal in energy, whatever barrier lies between them. A vertical level keeps the atoms of its first charge, and has no attraction between electron and hole. Each method's edges are its own highest filled and lowest empty levels of the same cell with nothing added. They can be tail states, and they and the film's own traps can lie on the miscoordinated atoms that a fast quench leaves. U is the level at which a charge gains an electron less that at which it loses one. It is given only at sites where every carrier is on or beside the defect, so its mean needn't be the difference of the mean levels. A carrier counts as spread if under about half of it lies in a sphere of 15 atoms' volume. So small a cell can't hold a shallow, hydrogen-like state. A state with no unpaired electron is spin-restricted. Each method has its own state of each charge, which is the lowest that it found, except that one with a spread carrier has to be 0.7 eV lower to count, and one with a carrier trapped elsewhere 0.5 eV. Charges that weren't tried can be lower, as the film itself can trap further carriers. A bond is any contact within 0.45 Å of the covalent radii's sum that no third atom bridges at over 80°. Formation energies have the Fermi level at the method's own valence edge, and exchange atoms with F₂ molecules and N₂ molecules. They leave out what the glass itself gained, where undoing the defect shows a gain. An atom's spin or share is that in its Voronoi cell.", "charges_tried": ["+2", "+1", "0", "−1"], "site": "5 of 6", "place_angstrom": [4.92, 2.4, 8.09], "bonds_of_the_N_that_was_there_in_r2scan": "Si at 1.70, Si at 1.72, Si at 1.72 Å", "the_host_cells_atoms_by_number_of_bonds_in_r2scan": {"N": {"3": 62, "4": 2}, "Si": {"4": 46, "5": 2}}, "structure_before_relaxing_made_from_the_r2scan_host": {"lattice_angstrom": [[10.525, -0.231, 0.111], [-0.231, 10.888, -0.115], [0.111, -0.115, 10.634]], "positions_angstrom": {"N1": [6.14, 2.13, 5.63], "N2": [4.15, 8.65, 9.41], "N3": [0.0, 9.87, 6.11], "N4": [9.1, 1.1, 1.69], "N5": [2.66, 4.14, 2.03], "N6": [0.7, 3.73, 5.88], "N7": [0.6, 5.98, 2.21], "N8": [2.1, 9.37, 7.78], "N9": [10.3, 8.04, 4.06], "N10": [5.44, 8.87, 4.57], "N11": [0.12, 5.37, 7.87], "N12": [2.52, 6.54, 8.42], "N13": [10.25, 6.74, 10.46], "N14": [2.95, 8.1, 3.12], "N15": [2.86, 10.4, 5.28], "N16": [0.61, 7.28, 6.35], "N17": [9.26, -0.08, 9.71], "N18": [9.66, 2.34, 9.97], "N19": [4.09, 3.38, 10.2], "N20": [3.01, 10.22, 1.38], "N21": [3.93, 6.18, 0.25], "N22": [1.98, 7.76, 0.43], "N23": [7.97, 9.68, 3.12], "N24": [8.22, 8.2, 5.68], "N25": [0.35, 0.19, 3.72], "N26": [6.12, 10.61, 1.55], "N27": [1.26, 1.12, 6.49], "N28": [5.15, 4.62, 6.05], "N29": [10.47, 2.83, 3.38], "N30": [7.03, 5.16, 3.85], "N31": [1.1, 1.26, 0.99], "N32": [8.49, 5.02, 9.68], "N33": [3.44, 2.35, 5.84], "N34": [2.41, 1.85, 3.49], "N35": [1.78, 5.57, 4.56], "N36": [8.13, 8.81, 0.47], "N37": [6.83, 9.54, 8.66], "N38": [6.42, 5.4, 0.99], "N39": [5.69, 7.95, 1.97], "N40": [5.95, 7.3, 7.39], "N41": [8.55, 3.98, 1.61], "N42": [3.24, 7.78, 5.89], "N43": [8.38, 3.35, 5.62], "N44": [6.32, 7.19, 10.03], "N45": [8.67, 6.76, 2.26], "N46": [4.72, 10.14, 7.23], "N47": [7.15, 2.58, 10.06], "N48": [4.84, 0.74, 3.73], "N49": [4.03, 1.66, 1.36], "N50": [7.44, 1.88, 3.26], "N51": [3.21, 0.65, 9.47], "N52": [7.64, 5.71, 6.67], "N53": [7.04, 10.66, 5.75], "N54": [5.97, 4.81, 8.76], "N55": [2.23, 3.36, 8.13], "N56": [9.67, 5.49, 4.77], "N57": [7.55, 1.21, 7.78], "N58": [4.93, 3.42, 3.47], "N59": [4.44, 6.27, 3.86], "N60": [1.66, 4.91, 10.36], "N61": [8.75, 7.65, 8.43], "N62": [0.15, 9.09, 1.59], "N63": [9.34, 1.27, 5.51], "Si64": [6.0, 5.54, 7.22], "Si65": [1.6, 10.38, 6.49], "Si66": [8.34, 9.19, 9.41], "Si67": [9.95, 9.41, 3.14], "Si68": [3.11, 4.68, 0.42], "Si69": [2.07, 8.8, 1.75], "Si70": [3.39, 1.04, 4.69], "Si71": [2.76, 0.76, 0.57], "Si72": [5.68, 3.25, 9.38], "Si73": [6.94, 5.61, 9.91], "Si74": [6.44, 10.62, 7.35], "Si75": [1.4, 4.75, 3.05], "Si76": [4.68, 0.23, 2.08], "Si77": [8.56, 3.54, 10.53], "Si78": [7.62, 5.35, 2.2], "Si79": [7.73, 0.42, 2.46], "Si80": [8.31, 1.43, 9.26], "Si81": [0.03, 0.45, 5.46], "Si82": [3.52, 10.02, 8.53], "Si83": [10.05, 1.04, 0.24], "Si84": [0.92, 6.4, 0.55], "Si85": [4.72, 7.88, 3.34], "Si86": [3.43, 2.38, 8.95], "Si87": [5.4, 6.75, 0.8], "Si88": [5.9, 2.08, 3.99], "Si89": [7.67, 7.37, 7.05], "Si90": [4.92, 2.91, 6.47], "Si91": [7.75, 1.63, 6.09], "Si92": [7.14, 9.31, 4.81], "Si93": [3.21, 7.25, 9.87], "Si94": [9.61, 6.15, 8.97], "Si95": [9.91, 2.84, 5.18], "Si96": [3.59, 2.8, 2.58], "Si97": [9.41, 7.81, 1.01], "Si98": [4.15, 9.3, 5.74], "Si99": [8.1, 4.95, 5.23], "Si100": [0.47, 5.53, 5.91], "Si101": [5.34, 4.91, 4.3], "Si102": [8.87, 2.61, 2.54], "Si103": [2.08, 7.7, 7.17], "Si104": [0.91, 1.52, 2.78], "Si105": [9.96, 6.51, 3.39], "Si106": [2.89, 6.87, 4.43], "Si107": [6.92, 9.07, 1.65], "Si108": [1.61, 4.97, 8.63], "Si109": [10.02, 8.13, 5.72], "Si110": [5.72, 8.21, 8.82], "Si111": [1.89, 2.71, 6.55], "F112": [4.92, 2.4, 8.09]}}, "gap_in_hse06_ev": 4.1, "gap_in_r2scan_ev": 3.12, "levels": [{"charges": "+2/+1", "above_valence_edge_in_hse06_ev": 1.58, "below_conduction_edge_in_hse06_ev": 2.52, "above_valence_edge_in_r2scan_ev": 0.86, "notes_on_hse06": ["Here a carrier lies mainly on the film's atoms beyond the defect's first neighbours at charge +1, in a trap that the film has anyway or that the defect made."]}, {"charges": "+1/0", "above_valence_edge_in_hse06_ev": 0.27, "below_conduction_edge_in_hse06_ev": 3.84, "above_valence_edge_in_r2scan_ev": -0.27, "notes_on_hse06": ["Here a carrier lies mainly on the film's atoms beyond the defect's first neighbours at charge +1, in a trap that the film has anyway or that the defect made."]}, {"charges": "0/−1", "above_valence_edge_in_hse06_ev": 3.46, "below_conduction_edge_in_hse06_ev": 0.65, "above_valence_edge_in_r2scan_ev": 2.74, "notes_on_hse06": ["Here a carrier lies mainly on the film's atoms beyond the defect's first neighbours at charge −1, in a trap that the film has anyway or that the defect made."]}, {"charges": "+2/0", "above_valence_edge_in_hse06_ev": 0.93, "below_conduction_edge_in_hse06_ev": 3.18, "above_valence_edge_in_r2scan_ev": 0.29}], "gained_by_the_glass_itself_in_hse06_ev": 0.39, "gained_by_the_glass_itself_in_r2scan_ev": 0.34, "states_in_hse06": [{"charge": "+2", "unpaired_electrons": 0, "lowest_of_the_charges_tried_at_fermi_levels": "below 0.93 eV", "formation_energy_in_hse06_ev": -2.21, "formation_energy_in_r2scan_ev": -0.9, "correction_included_in_hse06_ev": 0.81, "bonds_of_the_added_F": "Si at 1.77, Si at 1.79 Å", "unpaired_electrons_tried_in_either_method": [0], "starts": {"HSE06": 2, "r²SCAN": 8}, "largest_force_ev_per_angstrom": 0.015, "relaxed_positions_of_atoms_that_moved_over_0.15_angstrom": {"N28": [5.1, 4.81, 5.95], "N58": [4.85, 3.4, 3.75], "Si72": [5.7, 3.28, 9.54], "Si86": [3.32, 2.36, 9.05], "Si90": [4.8, 3.17, 5.74], "Si101": [5.39, 5.07, 4.21], "F112": [4.95, 2.27, 8.3]}}, {"charge": "+1", "unpaired_electrons": 1, "carriers": "some trapped elsewhere in the film", "formation_energy_in_hse06_ev": -0.62, "formation_energy_in_r2scan_ev": -0.05, "correction_included_in_hse06_ev": 0.26, "bonds_of_the_added_F": "Si at 1.61 Å", "shortest_new_or_shortened_unbridged_contacts_between_the_films_cations": ["Si88–Si90 at 2.37 Å"], "atoms_with_most_spin": [{"atom": "N11", "spin": 0.63, "from_the_added_atom_angstrom": 4.4, "bonds": "Si at 1.79, Si at 1.79, Si at 2.11 Å"}, {"atom": "N16", "spin": 0.27, "from_the_added_atom_angstrom": 5.6, "bonds": "Si at 1.73, Si at 1.79, Si at 1.81 Å"}], "other_minima": [{"uncorrected_energy_over_this_in_hse06_ev": 0.15, "unpaired_electrons": 1}, {"uncorrected_energy_over_this_in_hse06_ev": 1.29, "unpaired_electrons": 1}], "unpaired_electrons_tried_in_either_method": [1], "starts": {"HSE06": 4, "r²SCAN": 13}, "largest_force_ev_per_angstrom": 0.022, "relaxed_positions_of_atoms_that_moved_over_0.15_angstrom": {"N1": [4.96, 2.37, 7.96], "N4": [9.07, 1.24, 1.9], "N17": [9.19, -0.12, 9.91], "N29": [10.76, 2.89, 3.3], "N30": [6.94, 5.42, 3.78], "N43": [8.74, 3.7, 4.4], "N50": [7.29, 1.82, 3.47], "N52": [7.69, 5.6, 6.58], "N56": [9.67, 5.96, 4.93], "N57": [7.64, 0.93, 7.94], "N63": [9.4, 1.44, 5.56], "Si74": [6.38, 10.5, 7.42], "Si80": [8.3, 1.35, 9.41], "Si83": [9.99, 1.06, 0.42], "Si88": [5.78, 2.06, 4.21], "Si90": [4.92, 2.83, 6.28], "Si91": [7.94, 1.3, 6.32], "Si95": [10.07, 2.91, 4.97], "Si99": [8.14, 5.14, 5.0], "Si102": [8.69, 2.8, 2.86], "F112": [7.43, 2.83, 6.4]}}, {"charge": "0", "unpaired_electrons": 0, "carriers": "on or beside the defect", "lowest_of_the_charges_tried_at_fermi_levels": "above 0.93 eV and below 3.46 eV", "formation_energy_in_hse06_ev": -0.36, "formation_energy_in_r2scan_ev": -0.31, "bonds_of_the_added_F": "Si at 1.61 Å", "shortest_new_or_shortened_unbridged_contacts_between_the_films_cations": ["Si88–Si90 at 2.37 Å"], "unpaired_electrons_tried_in_either_method": [0, 2], "starts": {"HSE06": 1, "r²SCAN": 24}, "largest_force_ev_per_angstrom": 0.011, "relaxed_positions_of_atoms_that_moved_over_0.15_angstrom": {"N1": [4.97, 2.37, 7.96], "N4": [9.06, 1.23, 1.9], "N17": [9.19, -0.13, 9.92], "N29": [10.75, 2.89, 3.29], "N30": [6.94, 5.42, 3.79], "N43": [8.73, 3.69, 4.41], "N50": [7.29, 1.82, 3.46], "N52": [7.69, 5.6, 6.58], "N56": [9.67, 5.95, 4.95], "N57": [7.65, 0.92, 7.94], "N63": [9.4, 1.45, 5.55], "Si74": [6.39, 10.5, 7.42], "Si80": [8.3, 1.34, 9.42], "Si83": [9.99, 1.05, 0.42], "Si88": [5.78, 2.07, 4.21], "Si90": [4.93, 2.84, 6.28], "Si91": [7.94, 1.3, 6.32], "Si95": [10.08, 2.93, 4.97], "Si99": [8.15, 5.15, 5.0], "Si102": [8.7, 2.8, 2.87], "F112": [7.43, 2.82, 6.41]}}, {"charge": "−1", "unpaired_electrons": 1, "carriers": "some trapped elsewhere in the film", "lowest_of_the_charges_tried_at_fermi_levels": "above 3.46 eV", "formation_energy_in_hse06_ev": 3.1, "formation_energy_in_r2scan_ev": 2.43, "correction_included_in_hse06_ev": 0.22, "bonds_of_the_added_F": "Si at 1.61 Å", "shortest_new_or_shortened_unbridged_contacts_between_the_films_cations": ["Si88–Si90 at 2.36 Å"], "atoms_with_most_spin": [{"atom": "Si75", "spin": 0.55, "from_the_added_atom_angstrom": 6.0, "bonds": "N at 1.75, N at 1.78, N at 1.80 Å"}, {"atom": "N29", "spin": 0.11, "from_the_added_atom_angstrom": 4.4, "bonds": "Si at 1.69, Si at 1.72, Si at 1.75 Å"}], "other_minima": [{"uncorrected_energy_over_this_in_hse06_ev": 0.19, "unpaired_electrons": 1}], "unpaired_electrons_tried_in_either_method": [1], "starts": {"HSE06": 2, "r²SCAN": 26}, "largest_force_ev_per_angstrom": 0.012, "relaxed_positions_of_atoms_that_moved_over_0.15_angstrom": {"N1": [4.96, 2.37, 7.94], "N4": [8.94, 1.09, 1.74], "N5": [2.84, 4.23, 2.0], "N7": [0.75, 6.06, 2.26], "N17": [9.22, -0.19, 9.82], "N29": [10.39, 2.52, 3.29], "N30": [6.94, 5.44, 3.78], "N35": [1.82, 5.76, 4.68], "N37": [6.82, 9.37, 8.64], "N41": [8.44, 3.9, 1.68], "N43": [8.62, 3.64, 4.44], "N50": [7.28, 1.72, 3.46], "N52": [7.71, 5.59, 6.57], "N56": [9.7, 5.88, 4.92], "N57": [7.59, 0.9, 7.96], "N63": [9.39, 1.45, 5.66], "Si64": [6.08, 5.42, 7.15], "Si74": [6.39, 10.47, 7.42], "Si75": [1.62, 4.84, 3.15], "Si80": [8.29, 1.31, 9.41], "Si83": [9.96, 0.97, 0.38], "Si88": [5.78, 2.05, 4.2], "Si90": [4.93, 2.83, 6.26], "Si91": [7.91, 1.3, 6.35], "Si95": [10.03, 2.91, 4.93], "Si99": [8.15, 5.13, 4.99], "Si102": [8.69, 2.7, 2.88], "Si106": [2.9, 7.0, 4.51], "F112": [7.38, 2.81, 6.48]}}], "notes_on_the_results": {"warnings": ["In Si₃N₄, in both HSE06 and r²SCAN, a longer search lowered a few sites of defects in place of N by 2 eV or more, as the network rebonded about them, so these formation energies are the least settled."]}}